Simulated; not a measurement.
{"formula": "KAuSe", "space_group": "Cmcm", "property": "point defect", "of": {"defect": "Se vacancy"}, "method": {"name": "HSE06 supercell at one k-point, with the atoms held where r²SCAN+rVV10 left them after a search in PBEsol, and corrected for its size", "program": "VASP 6.6.1, with our DFT code for the band gap and the permittivities, and pydefect 0.10.1 for the correction", "known_error": "Seven anion vacancies' levels were 0.5 eV from measured ones on average."}, "notes": ["Charges from +2 to 0 were calculated, in a supercell of 48 atoms whose images lie 12.3 Å apart. There, at one mean-value k-point, away from Γ, VASP relaxed six defect structures with PBEsol, and then, with r²SCAN+rVV10, the best at each charge that the defect held. A relaxation stops, often at its first step in the second functional, once it is predicted to gain under 4 meV more in the first or 8 meV in the second, and that gain is counted. One that runs out of steps may have up to 50 meV left. The size correction (after Kumagai and Oba) uses a static permittivity of 5.5 to 10.7 by axis.", "The remaining notes are on the crystal's structure and ground state.", "The gap in r²SCAN+rVV10 is typically 20 to 30% too narrow, by our tests.", "With spin–orbit coupling a gap in r²SCAN+rVV10 is usually too narrow, so it needn't be nearer the real one than the gap without."], "caution": "Some of these results are doubtful; see the notes after them.", "structure": {"cell": {"a": 6.413, "b": 8.099, "c": 6.593}, "sites": [["K", "4c", 0, 0.3641, 0.25], ["Au", "4a", 0, 0, 0], ["Se", "4c", 0, 0.7785, 0.25]], "relaxed_in": "r²SCAN+rVV10", "starting_structure": "a measured one from the Crystallography Open Database"}, "values": {"host_band_gap_eV": 2.74, "stable_charges": [0], "further_charges_may_be_stable": true, "transition_levels": []}, "ground_state": {"method": "r²SCAN+rVV10", "program": "our DFT code", "energy_above_hull_meV_per_atom": 0, "magnetic_order": "none"}, "notes_on_the_results": {"notes": ["VASP then ran HSE06 on two of the defect's structures and on the perfect cell, with the atoms held. Those are the states that were stable in r²SCAN or might become so, and the hybrid hasn't tested any other charge. The valence-band top is the perfect cell's highest level, moved by r²SCAN's step from its k-point to the true top, and the gap of 2.7 eV is HSE06's by our DFT code. These values leave out spin–orbit coupling, which narrows the ground state's gap by 0.12 eV.", "The defect is neutral at every Fermi level, with no level found in the gap. No positive state was found to be stable in the gap (though the crossing (+1/0) lies only 0.16 eV inside the valence band). No negative state was found to be stable in the gap.", "Counting from the valence-band top, the study from r²SCAN+rVV10's energies, in the same gap, has no level in the gap.", "At a charge of 0, its 2 nearest Au (at first 2.44 Å away) move about 0.15 Å inwards.", "No run was made at a negative charge, since the search stops where PBEsol shows no level of the defect's own for more electrons, so such a state isn't ruled out.", "HSE06 often makes so wide a gap too narrow, by a few tenths of an eV or, in the widest, by over 2 eV, so levels may lie further from one edge or both than is given, and one just inside the true gap may be missed."]}, "run_times": {"this_property": ["Our DFT code, r²SCAN single point, 2 runs (6 atoms): 7 s (60 k-points) and 9 s (216 k-points) on 4 vCPUs (AMD EPYC).", "Our DFT code, r²SCAN single point with band energies, 3 runs (6 atoms, 60 k-points): from 7 s (bands at 16 k-points) to 11 s (bands at 76 k-points) on 4 vCPUs (AMD EPYC), summing to 26 s.", "Our DFT code, HSE06 single point with band energies (6 atoms, 64 k-points, bands at 3 k-points): 45 s on 16 vCPUs (AMD EPYC).", "Our DFT code, r²SCAN single point with band energies (6 atoms, 180 k-points, bands at 4 k-points): 11 s on 4 vCPUs (AMD EPYC).", "Our DFT code, r²SCAN DFPT Γ-point phonons, permittivity and Born charges with their ground state (6 atoms, 108 k-points, further k-points of its own for the field's response): 31 s on 16 vCPUs (AMD EPYC).", "pydefect, finite-size charge corrections, 6 runs: 2 s each on 4 vCPUs, summing to 12 s.", "Its runs, timed or not, include those on the perfect crystal, and the semilocal search for the defect's structures."]}}